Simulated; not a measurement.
{"formula": "K3Pa2NpN6", "space_group": "C2/m", "property": "Mössbauer parameters", "of": {"nucleus": "237Np"}, "method": {"name": "r²SCAN", "program": "dft", "known_error": "In our tests its isomer shifts missed 6 measured ones by 6 mm/s on average, of a range of 92."}, "notes": ["The parameters are for atoms at rest. They are calculated with harder PAW data than usual. Velocities are for the γ ray of 59.54 keV. The coupling is eQVzz, for the ground level's tabulated quadrupole moment Q of +3886 mb (Stone, IAEA, INDC(NDS)-0833, 2021).", "The isomer shift is against NpAl₂, from the density at the nucleus by a straight line that is fitted to the measured shifts of 6 sites. So few sites, of which only one is in a metal, make the known error itself unsure. The one of Np(VI) was missed by 16 mm/s when it was left out of the fit. We haven't compared this nucleus's calculated couplings with measured ones.", "Spin–orbit coupling is left out, which can move the gradients at and beside Pa and Np. In our tests it moved some heavy elements' by next to nothing, and Bi's in Bi₂Se₃ by over half.", "The gradients are those of the magnetic state, whose order, uneven filling of the orbitals or slight distortion can give a site a gradient or an asymmetry that the structure's symmetry forbids.", "The remaining notes are on the crystal's structure and ground state.", "Few compounds of Pa have been made, so a missing competing phase is likelier than usual.", "A partly filled 5f shell has several states in r²SCAN, and a calculation can end in one that is up to 0.1 eV per atom above the lowest, with another gap and another ranking of the magnetic orders.", "The ground state's moments on neptunium are the spins alone, without the orbital moments that spin–orbit coupling brings. The real moments on neptunium, and their order, may be quite different, or they may vanish.", "r²SCAN puts the filled 5f levels of neptunium too high and the empty ones too low, so the real gap may be much wider than r²SCAN's.", "With spin–orbit coupling a gap in r²SCAN is usually too narrow, so it needn't be nearer the real one than the gap without.", "r²SCAN can choose the wrong magnetic order, or give one to a crystal that really has none."], "values": {"sites": {"Np": {"isomer_shift_mm_per_s": -26, "quadrupole_coupling_mm_per_s": null}}}, "structure": {"cell": {"a": 6.245, "b": 10.654, "c": 6.729, "beta": 108.8}, "sites": [["K", "2a", 0, 0, 0], ["K", "4g", 0, 0.3356, 0], ["Pa", "4h", 0, 0.1652, 0.5], ["Np", "2d", 0, 0.5, 0.5], ["N", "4i", 0.2142, 0, 0.6643], ["N", "8j", 0.2147, 0.3373, 0.659]], "relaxed_in": "r²SCAN", "starting_structure": "a calculated one from the Alexandria database"}, "ground_state": {"method": "r²SCAN", "program": "dft", "energy_above_hull_meV_per_atom": 27, "magnetic_order": "antiferromagnetic"}, "notes_on_the_results": {"notes": ["At Np the calculation gives a quadrupole coupling eQVzz of +142.52 mm/s, from Vzz = +72.8 at 63° to its shortest bond (to N) and η = 0.08, with Vzz in 10²¹ V/m².", "No quadrupole coupling is given as a value, since the f shell may be partly filled, and this calculation can't be relied on for which of its orbitals are filled.", "No hyperfine field is given, since at Np it usually comes mostly from the 5f electrons' orbital moment, which needs spin–orbit coupling."]}, "run_times": {"this_property": ["r²SCAN single point with electric field gradients (24 atoms, 90 k-points, spin-polarised, 800 eV cutoff): 13 min on 16 vCPUs (Intel Xeon)."]}}